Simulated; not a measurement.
{"series": "The hops that limit the travel of guests with a vacancy of Cd in zinc-blende CdTe, at the charge -2", "what_changes": "the guest", "about": "These values are gathered from the members' own records, and the series may have further members that aren't given here. A pair of members is compared in the methods that have both. The methods disagree on it if two put it in opposite orders, each by more than any stated margin, and it's otherwise too close to tell if one is within that margin. Signs are counted likewise. A percentage is null where the mean size is within the margin. Agreement between methods doesn't show that they're right.", "quantities": [{"quantity": "the migration volume, in Å³", "methods_and_checks": ["Plane-wave PAW DFT, from supercells' stresses, with each method on its own lattice. This kind missed its check against measurements. The main methods missed five measured migration volumes, all small, by 93% of their mean size on average. Only one was in a host with a gap, germanium, where r²SCAN has the right sign but over twice the size. No saddle's anisotropy was checked. A migration volume can depend on the supercell's size, mostly in oxides and Ge. In r²SCAN a larger supercell changed 13 of 77 migration volumes by over 10% and 0.5 Å³, with a median of 19% among those. Ten of them were among the 32 in oxides, and two among the five in Ge."], "members": [{"member": "Ca on a site of Cd paired with a vacancy of Cd", "note": "The atom that moves most is Cd.", "r²SCAN": -7.1, "HSE06": -6.6, "PBEsol": -5.3}, {"member": "Cu on a site of Cd paired with a vacancy of Cd", "note": "The atom that moves most is Cd.", "r²SCAN": -5.7, "PBEsol": -2.5, "DD-r²SCAN": -6.1}, {"member": "Mg on a site of Cd paired with a vacancy of Cd", "note": "The atom that moves most is Cd.", "r²SCAN": -3.4, "HSE06": -2.9, "PBEsol": -1.2}, {"member": "Ni on a site of Cd paired with a vacancy of Cd", "note": "The atom that moves most is Ni.", "r²SCAN": -10.2, "HSE06": -11.3, "PBEsol": -5.3}, {"member": "Zn on a site of Cd paired with a vacancy of Cd", "note": "The atom that moves most is Zn.", "r²SCAN": 7.0, "HSE06": 8.3, "PBEsol": 3.2}], "agreement": {"margin": 0.7, "all methods": {"on_each_member's_sign": {"agree": 5, "disagree": 0}, "on_each_pair's_order": {"agree": 9, "disagree": 0, "too_close_to_tell": 1}}, "PBEsol against r²SCAN": {"on_each_member's_sign": {"agree": 5, "disagree": 0}, "on_each_pair's_order": {"agree": 9, "disagree": 0, "too_close_to_tell": 1}, "mean_difference": 1.66, "mean_absolute_difference_as_percent_of_the_mean_size": 47.6, "mean_absolute_difference_in_changes_between_members_as_percent_of_their_mean_size": 49.3}, "HSE06 against r²SCAN": {"on_each_member's_sign": {"agree": 4, "disagree": 0}, "on_each_pair's_order": {"agree": 6, "disagree": 0}, "mean_difference": 0.3, "mean_absolute_difference_as_percent_of_the_mean_size": 12.3, "mean_absolute_difference_in_changes_between_members_as_percent_of_their_mean_size": 13.0}}}]}